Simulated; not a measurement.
{"formula": "Ba4ZrTi3O12", "space_group": "I4mm", "property": "band gap under pressure", "method": {"name": "r²SCAN, from cells of slightly less and more volume with the shape and atoms relaxed, at 0 K", "program": "dft", "known_error": "In our tests of r²SCAN on nine mostly stiff crystals without moments, the gap's dE/d ln V was on average 1.0 eV from the measured one and its dE/dP 7 meV per GPa, though a soft crystal's error per GPa can be many times that."}, "notes": ["The remaining notes are on the crystal's structure and ground state.", "The gap in r²SCAN is typically 20 to 30% too narrow, by our tests."], "caution": "Some of these results are doubtful; see the notes after them.", "structure": {"cell": {"a": 8.073, "c": 8.209}, "sites": [["Ba", "8c", 0.2493, 0.2493, 0], ["Zr", "2a", 0, 0, 0.2525], ["Ti", "2a", 0, 0, 0.7505], ["Ti", "4b", 0, 0.5, 0.2376], ["O", "2a", 0, 0, -0.0004], ["O", "2a", 0, 0, 0.5147], ["O", "4b", 0, 0.5, 0.0163], ["O", "8d", 0.2496, 0, 0.7561], ["O", "8d", 0.2585, 0, 0.2594]], "relaxed_in": "r²SCAN", "starting_structure": "an ordered model of a disordered alloy, made by putting other elements into a structure from the Materials Project or the Crystallography Open Database and relaxing it with the learned potential PET-OMat"}, "values": {"gap_slope_with_pressure_meV_per_GPa": 11.7, "gap_slope_with_log_volume_eV": -1.73, "least_direct_gap_slope_with_log_volume_eV": null, "hydrostatic_bulk_modulus_GPa": 147}, "ground_state": {"method": "r²SCAN", "program": "dft", "energy_above_hull_meV_per_atom": 7, "band_gap_eV": 2.47, "magnetic_order": "none"}, "notes_on_the_results": {"notes": ["With 2% less and more volume (steps of 0.02 in ln V), and the shape and atoms relaxed, the pressure changes by +3.18 and −2.72 GPa, which is a bulk modulus of 147 GPa. Each 1% of volume changes a by 0.24% and c by 0.52%.", "The r²SCAN gap changes by +37 meV when squeezed and by −33 meV when stretched, so dE/d ln V is −1.73 eV and dE/dP is 11.7 meV per GPa.", "The least direct gap is given no slope, since the cell folds the bands of a smaller one.", "A small strain leads to a lower energy, so the structure may be unstable, and these results are for it with its symmetry kept."]}, "run_times": {"this_property": ["r²SCAN relaxation in a fixed cell, 7 runs (20 atoms, 192 k-points): from 13 s (1 step) to 30 s (7 steps) on 16 vCPUs (AMD EPYC), summing to 2.8 min.", "r²SCAN single point with band energies, 3 runs (20 atoms, 32 k-points): from 15 s (bands at 13 k-points) to 21 s (bands at 28 k-points) on 4 vCPUs (AMD EPYC), summing to 53 s.", "Together these used 48 vCPU-minutes."]}}